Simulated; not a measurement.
{"formula": "Ba3Sr3As2P4", "space_group": "P-62m", "property": "effective masses", "method": {"name": "r²SCAN+rVV10 without spin–orbit coupling or phonons, as the bare bands' conductivity masses, averaged over each edge's carriers at 300 K", "program": "The DFT code and BoltzTraP2 26.3.1", "known_error": "In our tests against HSE06 with spin–orbit coupling, r²SCAN's mean masses were 8% off for the electrons of 12 semiconductors and 13% off for the holes of nine, which were mostly too light."}, "notes": ["A carrier's mass is the harmonic mean over directions.", "The distance to the next band is the least at one k-point, among the states within 0.1 eV of the edge.", "Spin–orbit coupling splits a degenerate valence top, and can make the holes' density-of-states mass lighter."], "caution": "The crystal's structure or ground state is in some doubt; see the notes after the results.", "structure": {"cell": {"a": 8.446, "c": 6.173}, "sites": [["Ba", "3f", 0.3123, 0, 0], ["Sr", "3g", 0.6407, 0, 0.5], ["As", "2e", 0, 0, 0.3035], ["P", "4h", "1/3", "2/3", 0.1918]], "relaxed_in": "r²SCAN+rVV10", "starting_structure": "a calculated one from the Open Quantum Materials Database"}, "values": {"electron_mass_mₑ": 0.3, "electron_masses_by_direction_mₑ": {"in the ab plane": 0.79, "along c": 0.14}, "electron_density_of_states_mass_mₑ": 0.42, "effective_density_of_conduction_states_at_300_K_per_cm3": 6.8e+18, "conduction_bottom_at": "A", "distance_to_the_next_conduction_band_eV": 0.46, "hole_mass_mₑ": 0.92, "hole_masses_by_direction_mₑ": {"in the ab plane": 1.5, "along c": 0.51}, "hole_density_of_states_mass_mₑ": 1.5, "effective_density_of_valence_states_at_300_K_per_cm3": 4.6e+19, "valence_top_at": "Γ", "distance_to_the_next_valence_band_eV": 0.0}, "ground_state": {"method": "r²SCAN+rVV10", "program": "dft", "energy_above_hull_meV_per_atom": 81, "magnetic_order": "none"}, "notes_on_the_results": {"notes": ["Two bands meet at the valence top, to within 5 meV.", "The remaining notes are on the crystal's structure and ground state.", "At its size, the gap in r²SCAN+rVV10 is typically 20 to 40% too narrow, by our tests, and can be under half the real one."]}, "run_times": {"this_property": ["r²SCAN+rVV10 single point with band energies (12 atoms, 80 k-points, bands at 20 k-points): 21 s on 4 vCPUs (Intel Xeon).", "r²SCAN+rVV10 single point with band energies, 5 runs (12 atoms, 80 k-points): from 17 s (bands at 136 k-points) to 47 s (bands at 320 k-points) on 16 vCPUs (Intel Xeon), summing to 2.5 min.", "BoltzTraP2, band interpolation and Boltzmann transport (12 atoms, 5 bands, 341 irreducible k-points): 12 s on 4 vCPUs (AMD EPYC).", "Together these used 41 vCPU-minutes."]}}